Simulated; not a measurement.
{"formula": "Sr2ZnSbP", "space_group": "Cmc2_1", "property": "effective masses", "method": {"name": "r²SCAN+rVV10 without spin–orbit coupling or phonons, as the bare bands' conductivity masses, averaged over each edge's carriers at 300 K", "program": "The DFT code and BoltzTraP2 26.3.1"}, "notes": ["A carrier's mass is the harmonic mean over directions.", "The distance to the next band is the least at one k-point, among the states within 0.1 eV of the edge.", "Spin–orbit coupling on its heavy atoms can change the masses markedly.", "Coordinates of k are in the reciprocal axes of the conventional cell."], "caution": "Some of these results are doubtful; see the notes after them.", "values": {"electron_mass_mₑ": 0.62, "electron_masses_by_direction_mₑ": {"along c": 0.4, "along a": 0.47, "along b": 4.0}, "electron_density_of_states_mass_mₑ": 1.1, "effective_density_of_conduction_states_at_300_K_per_cm3": 2.9e+19, "conduction_bottom_at": "near k = (0.49, 0, 0)", "distance_to_the_next_conduction_band_eV": 0.77, "hole_mass_mₑ": 0.25, "hole_masses_by_direction_mₑ": {"along a": 0.11, "along b": 0.59, "along c": 0.67}, "hole_density_of_states_mass_mₑ": 0.34, "effective_density_of_valence_states_at_300_K_per_cm3": 4.9e+18, "valence_top_at": "Γ", "distance_to_the_next_valence_band_eV": 0.5}, "structure": {"cell": {"a": 4.351, "b": 18.385, "c": 7.192}, "sites": [["Sr", "4a", 0, 0.0115, 0], ["Sr", "4a", 0, 0.1925, 0.2413], ["Zn", "4a", 0, 0.3741, 0.0696], ["Sb", "4a", 0, 0.1657, 0.7455], ["P", "4a", 0, 0.4282, 0.7765]], "relaxed_in": "r²SCAN+rVV10", "starting_structure": "a calculated one, made by putting other elements into a structure from the Materials Project or the Crystallography Open Database and relaxing it with the learned potential PET-OMat"}, "ground_state": {"method": "r²SCAN+rVV10", "program": "dft", "energy_above_hull_meV_per_atom": 0, "magnetic_order": "none"}, "notes_on_the_results": {"notes": ["The gap of these bands, 0.35 eV, is well under HSE06's with spin–orbit coupling, 0.63, so a light band's mass is probably too light.", "The remaining notes are on the crystal's structure and ground state.", "In r²SCAN+rVV10, a gap as narrow as this crystal's is often half the real one, or less."], "on_the_method": {"known_error": "These bands' gap is far from HSE06's, which our tests don't cover, and a light band's mass can then be off by a factor of two or more."}}, "run_times": {"this_property": ["r²SCAN+rVV10 single point with band energies, 6 runs (10 atoms, 120 k-points): from 10 s (bands at 42 k-points) to 21 s (bands at 259 k-points) on 16 vCPUs (AMD EPYC), summing to 99 s.", "r²SCAN+rVV10 single point with band energies (10 atoms, 120 k-points, bands at 1 k-point): 16 s on 4 vCPUs (AMD EPYC).", "BoltzTraP2, band interpolation and Boltzmann transport (10 atoms, 2 bands, 624 irreducible k-points): 17 s on 4 vCPUs (AMD EPYC).", "Together these used 29 vCPU-minutes."]}}